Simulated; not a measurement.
{"formula": "Rb2Hg3Te4", "space_group": "Pbcn", "property": "core-level shift in X-ray photoemission", "of": {"line": "Rb 3d", "reference": "rubidium, in space group 229"}, "method": {"name": "r²SCAN without spin–orbit coupling, with a core electron taken out of one atom in a supercell of 72 atoms, and the valence electrons relaxed (ΔSCF). Our own script subtracts the reference crystal's result", "program": "VASP 6.6.1, with our DFT code and pydefect 0.10.1 for a charged supercell's images", "known_error": "In our tests on 31 lines of mostly covalent crystals with a gap and no oxygen or halogen, it missed the measured shifts by 0.3 eV on average, usually too high, and by about 0.9 in diamond, AlN and ZnS, while in ionic oxides most shifts were about 1 eV too high."}, "notes": ["The hole leaves the supercell charged. The screening part includes a correction of +0.20 eV for its periodic images, with the electrons' permittivity of 6.5 to 8.6 that our DFT code gives in r²SCAN.", "Counted from the valence band's top, as the known error's measurements of such crystals are too, a shift tells as much of that top as of the atom's charge. Counted from the Fermi level, as most spectra are, the line would lie higher by up to that top's real distance from the conduction band. The top is r²SCAN's, whose error differs between kinds of state, so a small shift between two crystals with unlike tops may be the functional's.", "If the valence band's top is mainly of the p states of Te, spin–orbit coupling would raise it, and the shift with it, by tenths of an eV.", "A positive shift is a higher binding energy than the reference's. The initial-state part is from the level's depth in the ground state, and the screening part is positive where the hole is screened less well than in the reference. Satellites, vibrations and surfaces are left out.", "The level's depth is from the crystal's own cell, and the screening part from two runs of the supercell with the same settings, with the hole and without. There the hole's atom is a species of its own, and the others may have softer PAW files.", "The reference was calculated at its measured structure.", "The remaining notes are on the crystal's structure and ground state.", "The gap in r²SCAN+rVV10 is typically 20 to 30% too narrow, by our tests.", "With spin–orbit coupling a gap in r²SCAN+rVV10 is usually too narrow, so it needn't be nearer the real one than the gap without."], "caution": "The crystal's structure or ground state is in some doubt; see the notes after the results.", "structure": {"cell": {"a": 12.15, "b": 7.313, "c": 14.435}, "sites": [["Rb", "8d", 0.1341, 0.1581, 0.0444], ["Hg", "4c", 0, 0.3958, 0.25], ["Hg", "8d", 0.1548, 0.1598, 0.7519], ["Te", "8d", 0.0762, 0.3602, 0.6085], ["Te", "8d", 0.1554, 0.1652, 0.3439]], "relaxed_in": "r²SCAN+rVV10", "starting_structure": "a calculated one from the Materials Project"}, "values": {"binding_energy_from_the_valence_band_top_eV": 110.13, "binding_energy_shift_eV": -1.87, "initial_state_part_eV": -2.54, "screening_part_eV": 0.68, "counted_from": "the valence band's top", "reference_counted_from": "the Fermi level"}, "ground_state": {"method": "r²SCAN+rVV10", "program": "our DFT code", "energy_above_hull_meV_per_atom": 0, "magnetic_order": "none"}, "notes_on_the_results": {"notes": ["The remaining notes are on the crystal's structure and ground state.", "The ground state's band edges weren't searched for again with spin–orbit coupling, so its gap with that may be too wide."]}, "run_times": {"this_property": ["Our DFT code, r²SCAN DFPT permittivity and Born charges with their ground state (36 atoms, 16 k-points, 45-point k-mesh for the density and further k-points of its own for the field's response): 7.7 min on 16 vCPUs (Intel Xeon).", "pydefect, image-charge correction: 2 s on 4 vCPUs (AMD EPYC).", "Its runs, timed or not, include those on its reference."]}}